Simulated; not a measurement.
{"formula": "CsEuCl3", "space_group": "Pm-3m", "property": "electronic permittivity and Born charges", "method": {"name": "HSE06 perturbation theory, with the ions held, on the structure from r²SCAN+rVV10, in its magnetic order", "program": "dft", "known_error": "In our tests of HSE06 on 15 magnetic insulators, beside four in which it gave no value or didn't finish, the electronic permittivity was typically 6% from the measured one, and no crystal's mean error was much over 10%, except in two compounds of Eu, whose values were 20 and 51% too high."}, "notes": ["The indices and the reflectance, at normal incidence, hold well below the gap and above the vibrations, and the polarisability is by Clausius and Mossotti's relation.", "Tensors have x along a and y in the plane of a and b, and a Born tensor is that of the atom at its site's listed position, with a row for each direction of the field.", "The structure's stability wasn't tested in HSE06.", "The remaining notes are on the crystal's structure and ground state.", "A real form can lie above another if it is made at high pressure or temperature. DFT can also misrank two forms, as r²SCAN puts rutile above anatase, and hcp Co above bcc.", "r²SCAN can make the volume of a compound of divalent Eu 5% too small.", "r²SCAN puts europium's filled 4f states too high, so the real gap may be much wider than r²SCAN's.", "r²SCAN+rVV10 can choose the wrong magnetic order, or give one to a crystal that really has none."], "caution": "Some of these results are doubtful; see the notes after them.", "values": {"electronic_permittivity": 2.66, "refractive_index": 1.63, "principal_refractive_indices": [1.631, 1.631, 1.631], "birefringence": 0.0, "reflectance_below_the_gap": 0.057, "electronic_polarisability_Å3_per_formula_unit": 14.8, "electronic_permittivity_tensor": [[2.66, 0, 0], [0, 2.66, 0], [0, 0, 2.66]], "born_charges_e": [{"site": "Cs", "mean": 1.31}, {"site": "Eu", "mean": 2.5}, {"site": "Cl", "mean": -1.27, "tensor": [[-2.0, 0, 0], [0, -0.91, 0], [0, 0, -0.91]]}]}, "structure": {"cell": {"a": 5.58}, "sites": [["Cs", "1a", 0, 0, 0], ["Eu", "1b", 0.5, 0.5, 0.5], ["Cl", "3c", 0, 0.5, 0.5]], "relaxed_in": "r²SCAN+rVV10", "starting_structure": "a calculated one from the Materials Project"}, "ground_state": {"method": "r²SCAN+rVV10", "program": "dft", "energy_above_hull_meV_per_atom": 17, "magnetic_order": "ferromagnetic"}, "notes_on_the_results": {"notes": ["Where the gap without exact exchange is narrow or closed, as it is here, HSE06's electronic permittivity can be far off.", "The remaining notes are on the crystal's structure and ground state.", "Another structure of this formula, one from the Materials Project in space group Pnma, lies 13 meV per atom below the crystal."]}, "run_times": {"this_property": ["HSE06 single point (5 atoms, 54 k-points, spin-polarised): 14 s on 16 vCPUs (AMD EPYC).", "HSE06 DFPT permittivity and Born charges with their ground state (5 atoms, 54 k-points, further k-points of its own for the field's response, spin-polarised): 93 s on 32 vCPUs (AMD EPYC).", "Together these used 53 vCPU-minutes."]}}